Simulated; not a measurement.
{"conductor": "TaC (rock salt)", "boundary": "Σ67 (337)[1-10] symmetric tilt boundary", "disorientation_deg": 60.5, "series": ["The resistance of grain boundaries in TaC (rock salt): symmetric tilt about [1-10]", "The resistance of the Σ67 (337)[1-10] symmetric tilt boundary in cubic conductors"], "method": "Landauer transmission at zero bias between two semi-infinite perfect crystals, from plane-wave PAW DFT in our DFT code, in r²SCAN, PBEsol, LAK (the meta-GGA of Lebeda, Aschebrock and Kümmel) and PBEsol+SOC (with spin–orbit coupling), all on one structure. The junction's potential comes from a slab of 177 atoms, with about 15 Å or more of each crystal, k-points that span 57 Å or more, Fermi–Dirac occupations at 300 K and no search for lower electronic states. Each crystal's potential comes from a bulk run of its own. The plane waves fade out smoothly around 390 eV in r²SCAN, 390 eV in PBEsol, 570 eV in LAK and 390 eV in PBEsol+SOC. The conductance per area, G, is averaged over the electrons' energies at 300 K, with the atoms at rest, and is summed over 434 inequivalent k-points in r²SCAN, which the program refined. With G₁ and G₂ the perfect crystals' ballistic conductances, the specific resistance is 1/G − (1/G₁ + 1/G₂)/2, a formula that takes the arriving electrons' directions to be randomised. 1 fΩ m² is 10⁻¹⁵ Ω m². In r²SCAN, PBEsol, LAK and PBEsol+SOC we left out the program's second self-consistent run, at 300 K and on refined k-points.", "structure_found_by": "The clean boundary is flat, ordered and at 0 K. 851 trials on interatomic potentials, ranked by the learned potential PET-MAD, proposed its forms, at the crystal's own composition. r²SCAN relaxed the best in a periodic bicrystal, whose boundaries are about 12 Å apart, and this is the lowest that ended soundly, or the simplest that ties with it. It was then set between two perfect crystals at r²SCAN's lattice, which were held at the offset of that bicrystal's grains, and r²SCAN relaxed the 19 Å between them again, in a slab with about 7 Å or more of each.", "tests": "On 15 ordered grain boundaries in 11 conductors, 25 Å of each crystal in the slab changed the resistance by at most 0.5%. Relaxing a region about 10 Å thicker around each of those boundaries changed its resistance by at most 2%. As a second code, SIESTA with TBtrans repeated 200 of our smaller ordered boundaries in PBEsol, on the same structures and by the same formula. Of those, 95 had a guest, and 183 were drawn at random. It gave no result on 2 more. Our DFT code's whole resistance differed from SIESTA's by a median 1.3%, and by at most 20%.", "lab_check": "We found no usable measurement of the resistance of a boundary or fault in such a compound. On elemental metals' clean boundaries this method missed its lab check, as in earlier studies, since real polycrystals resisted up to several times as much.", "doubts": ["Some of these results are doubtful; see the notes after them."], "results": {"r²SCAN": {"specific_resistance_fOhm_m2": 1.83, "conductance_per_fOhm_m2": 0.365, "perfect_crystal's_ballistic_conductance_per_fOhm_m2": 1.09, "percent_of_channels_reflected": 66.6, "program's_estimate_of_the_k_sum's_error_in_the_conductance_percent": 0.8}, "PBEsol": {"specific_resistance_fOhm_m2": 1.78, "conductance_per_fOhm_m2": 0.3709, "perfect_crystal's_ballistic_conductance_per_fOhm_m2": 1.09, "percent_of_channels_reflected": 66.0, "program's_estimate_of_the_k_sum's_error_in_the_conductance_percent": 0.7}, "LAK": {"specific_resistance_fOhm_m2": 1.8, "conductance_per_fOhm_m2": 0.3694, "perfect_crystal's_ballistic_conductance_per_fOhm_m2": 1.1, "percent_of_channels_reflected": 66.4, "program's_estimate_of_the_k_sum's_error_in_the_conductance_percent": 0.8}, "PBEsol+SOC": {"specific_resistance_fOhm_m2": 1.77, "conductance_per_fOhm_m2": 0.3713, "perfect_crystal's_ballistic_conductance_per_fOhm_m2": 1.09, "percent_of_channels_reflected": 65.8, "program's_estimate_of_the_k_sum's_error_in_the_conductance_percent": 0.9}}, "range_across_methods_as_percent_of_their_mean": 2.9, "resistivity_that_one_such_boundary_across_a_line_every_10_nm_would_add_uOhm_cm": {"r²SCAN": 18.3, "PBEsol": 17.8, "LAK": 18.0, "PBEsol+SOC": 17.7}, "copper_calculated_likewise": {"boundary": "Σ5 (210)[001] symmetric tilt boundary", "specific_resistance_fOhm_m2": {"r²SCAN": 0.142, "PBEsol": 0.14, "LAK": 0.146}, "this_boundary's_over_that": {"r²SCAN": 13, "PBEsol": 13, "LAK": 12}}, "the_boundary": {"about": "In r²SCAN, for the clean boundary in the periodic bicrystal. A bond joins unlike atoms within 2.79 Å. An atom is disturbed if its neighbours lie, as a root mean square, over a tenth of the shortest bond from their places in either grain.", "lattice_constants_A": [4.462, 4.462, 4.462], "energy_J_m2": 2.389, "excess_volume_A3_per_A2": 0.38, "repeat's_area_A2": 40.7, "the_boundary's_plane_is": "a mirror", "disturbed_atoms_per_nm2": 41.7, "net_bonds_missing_per_nm2": 9.8, "shortest_distances_A": {"bicrystal": {"C–C": 1.48, "C–Ta": 2.06, "Ta–Ta": 2.63}, "bulk": {"C–C": 3.16, "C–Ta": 2.23, "Ta–Ta": 3.16}}}, "its_electrons": {"method": "r²SCAN", "percent_reflected_at_0.15_eV_below_the_Fermi_level_at_it_and_0.15_eV_above": [66, 67, 66], "least_and_most_Bader_charge_e": {"between_the_crystals": {"Ta": [1.62, 2.04], "C": [-2.02, -1.4]}, "in_the_lower_crystal": {"C": -2.01, "Ta": 2.01}}}, "structure": {"repeat_in_the_plane_A": [[3.155, 0.0, 0.0], [-1.5775, 12.9125, 0.0]], "lower_crystal": {"fills_the_heights_below_A": 3.051, "vectors_A": [[-3.155, 0.0, 0.0], [1.5775, -12.9125, 0.0], [-1.5775, 5.2035, 0.5451]], "atoms_A": [["Ta", -0.789, 4.914, 2.642], ["C", -0.789, 6.456, 6.185]]}, "atoms_between_A": [["Ta", 0.789, 10.11, 3.2], ["C", 0.789, 6.265, 3.455], ["Ta", 0.789, 2.425, 3.734], ["C", -0.789, 11.477, 3.995], ["Ta", -0.789, 7.617, 4.262], ["C", 2.366, 3.752, 4.564], ["Ta", 0.789, 12.844, 4.822], ["C", 0.789, 8.95, 5.103], ["Ta", 0.789, 5.103, 5.349], ["C", 0.789, 1.266, 5.656], ["Ta", -0.789, 10.326, 5.878], ["C", -0.789, 6.426, 6.192], ["Ta", 2.366, 2.609, 6.474], ["C", 0.789, 11.689, 6.692], ["Ta", 0.789, 7.77, 7.007], ["C", 0.789, 3.932, 7.305], ["Ta", 0.789, 0.094, 7.586], ["C", -0.789, 9.141, 7.783], ["Ta", 2.366, 5.273, 8.126], ["C", 2.366, 1.465, 8.428], ["Ta", 0.789, 10.514, 8.535], ["C", 0.789, 6.64, 8.911], ["Ta", 0.789, 2.848, 9.296], ["C", -0.789, 11.916, 9.386], ["Ta", -0.789, 7.993, 9.704], ["C", 2.366, 4.074, 10.209], ["Ta", 2.366, 0.337, 10.376], ["C", 0.789, 9.332, 10.455], ["Ta", 0.789, 5.459, 10.7], ["Ta", -0.789, 10.712, 11.057], ["C", 0.789, 1.603, 11.146], ["C", -0.789, 6.858, 11.632], ["C", 0.789, 11.754, 12.37], ["Ta", 0.789, 8.278, 12.37], ["Ta", 2.366, 2.646, 12.37], ["C", -0.789, 6.858, 13.108], ["C", 0.789, 1.603, 13.595], ["Ta", -0.789, 10.712, 13.683], ["Ta", 0.789, 5.459, 14.041], ["C", 0.789, 9.332, 14.286], ["Ta", 2.366, 0.337, 14.364], ["C", 2.366, 4.074, 14.532], ["Ta", -0.789, 7.993, 15.036], ["C", -0.789, 11.916, 15.354], ["Ta", 0.789, 2.848, 15.445], ["C", 0.789, 6.64, 15.83], ["Ta", 0.789, 10.514, 16.206], ["C", 2.366, 1.465, 16.313], ["Ta", 2.366, 5.273, 16.614], ["C", -0.789, 9.141, 16.958], ["Ta", 0.789, 0.094, 17.155], ["C", 0.789, 3.932, 17.435], ["Ta", 0.789, 7.77, 17.734], ["C", 0.789, 11.689, 18.049], ["Ta", 2.366, 2.609, 18.266], ["C", -0.789, 6.426, 18.548], ["Ta", -0.789, 10.326, 18.863], ["C", 0.789, 1.266, 19.085], ["Ta", 0.789, 5.103, 19.391], ["C", 0.789, 8.95, 19.638], ["Ta", 0.789, 12.844, 19.919], ["C", 2.366, 3.752, 20.177], ["Ta", -0.789, 7.617, 20.478], ["C", -0.789, 11.477, 20.745], ["Ta", 0.789, 2.425, 21.006], ["C", 0.789, 6.265, 21.285], ["Ta", 0.789, 10.11, 21.541]], "upper_crystal": {"fills_the_heights_above_A": 21.69, "vectors_A": [[3.155, 0.0, 0.0], [-1.5775, 12.9125, 0.0], [1.5775, -5.2035, 0.5451]], "atoms_A": [["Ta", -0.789, 7.998, 15.012], ["C", -0.789, 6.456, 18.555]]}}, "notes_on_the_results": {"doubts": ["In the transmission's longer slab r²SCAN leaves a force of 0.32 eV/Å on a relaxed atom."]}, "run_times": ["r²SCAN relaxation between two leads, in our DFT code (119 atoms): 279 s on 32 vCPUs (AMD EPYC).", "r²SCAN transmission in our DFT code (177 atoms): 118 s on one H100.", "PBEsol transmission in our DFT code (177 atoms): 108 s on one H100.", "LAK transmission in our DFT code (177 atoms): 157 s on one H100.", "PBEsol+SOC transmission in our DFT code (177 atoms): 601 s on one H100."]}